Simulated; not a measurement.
{"formula": "KCuPuTeS2", "space_group": "P2_1/m", "property": "band gap", "method": {"name": "HSE06, without phonons or spin–orbit coupling", "program": "dft", "known_error": "In our tests HSE06 left no gap in two magnets that are measured to have one of about 1 eV or more."}, "notes": ["The calculation keeps the crystal's symmetry, so it could miss a gap that needs orbitals or charges to order, or atoms to pair.", "The remaining notes are on the crystal's structure and ground state.", "A partly filled 5f shell has several states in r²SCAN, and a calculation can end in one that is up to 0.1 eV per atom above the lowest, with another gap and another ranking of the magnetic orders. In our tests, r²SCAN's volumes for metals with moments on plutonium ran from 6% too small to 10% too large.", "The ground state's moments on plutonium are the spins alone, without the orbital moments that spin–orbit coupling brings. The real moments on plutonium, and their order, may be quite different, and in many such metals they vanish.", "DFT can miss strong correlation in the 5f bands of plutonium, so the real states at the Fermi level may be quite different.", "r²SCAN+rVV10 can give a metal moments that are too large, or that the real one lacks, and can choose the wrong order."], "structure": {"cell": {"a": 8.503, "b": 4.027, "c": 9.612, "beta": 106.08}, "sites": [["K", "2e", 0.1841, 0.25, 0.2048], ["Cu", "2e", 0.0782, 0.25, 0.5889], ["Pu", "2e", 0.6696, 0.25, 0.154], ["Te", "2e", 0.7597, 0.25, 0.4827], ["S", "2e", 0.1181, 0.25, 0.8411], ["S", "2e", 0.5532, 0.25, 0.8596]], "relaxed_in": "r²SCAN+rVV10", "starting_structure": "a calculated one from the Open Quantum Materials Database"}, "values": {"band_gap_eV": 0.0}, "ground_state": {"method": "r²SCAN+rVV10", "program": "dft", "energy_above_hull_meV_per_atom": 23, "band_gap_eV": 0.0, "band_gap_with_spin_orbit_eV": 0.0, "magnetic_order": "antiferromagnetic"}, "run_times": {"this_property": ["HSE06 single point with band energies, 3 runs (48 atoms, 6 k-points, bands at 3 k-points, spin-polarised): 3.5 to 6.3 h each on 32 vCPUs (Intel Xeon), summing to 14 h.", "PBEsol+U single point, 3 runs (48 atoms, 6 k-points, spin-polarised): 79 s to 30 min each on 16 vCPUs, summing to 34 min.", "PBEsol+U search for the lowest filling of the orbitals (48 atoms, 6 k-points, spin-polarised, light settings): 7.4 min on 16 vCPUs (Intel Xeon).", "HSE06 single point with band energies, with its SCF unconverged, 2 runs (48 atoms, 6 k-points, bands at 3 k-points, spin-polarised): 22 to 40 min each on 32 vCPUs (Intel Xeon).", "Together these used 483 vCPU-hours."]}}